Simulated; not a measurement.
{"formula": "SrAu2(SO4)4", "space_group": "C2/c", "property": "dielectric response", "method": {"name": "r²SCAN perturbation theory, at 0 K", "program": "dft", "known_error": "In our tests against measurements, in r²SCAN, electronic permittivities under 5, in transition metals' compounds, were typically 10% off (4 crystals), and static ones under 20 were 4% off (85, mostly measured at room temperature)."}, "notes": ["The indices and the reflectance, at normal incidence, hold well below the gap and above the vibrations, and the polarisability is by Clausius and Mossotti's relation. A single permittivity is a mean over directions, and the single index and the reflectance follow from the mean electronic permittivity. The principal indices are listed lowest first, and the birefringence is their spread.", "Tensors have x along a and y in the plane of a and b, and a Born tensor is that of the atom at its site's listed position, with a row for each direction of the field. An element's sites are numbered in the structure's order.", "The listed frequencies are harmonic, at Γ and transverse, with each degenerate set given once. Stability away from Γ wasn't calculated.", "The values leave out spin–orbit coupling.", "The remaining notes are on the crystal's structure and ground state.", "In our tests on compounds of Rh, Ir, Pd, Pt or Au with oxygen or a halogen, the gap in r²SCAN was typically 30 to 50% narrower than HSE06's, which may itself be too wide."], "values": {"static_permittivity": 5.59, "electronic_permittivity": 2.95, "ionic_permittivity": 2.64, "refractive_index": 1.72, "principal_refractive_indices": [1.471, 1.777, 1.879], "birefringence": 0.408, "reflectance_below_the_gap": 0.07, "electronic_polarisability_Å3_per_formula_unit": 34.7, "static_permittivity_tensor": [[6.65, 0, 0.09], [0, 6.74, 0], [0.09, 0, 3.37]], "electronic_permittivity_tensor": [[3.16, 0, 0.04], [0, 3.53, 0], [0.04, 0, 2.17]], "born_charges_e": [{"site": "Sr", "mean": 3.28, "tensor": [[3.56, 0, -0.16], [0, 3.3, 0], [0.16, 0, 2.99]]}, {"site": "Au1", "mean": 2.18, "tensor": [[2.38, 0.83, -0.77], [0.81, 3.35, -0.02], [-0.41, -0.06, 0.82]]}, {"site": "Au2", "mean": 2.22, "tensor": [[2.34, 0.91, 0.84], [0.93, 3.3, -0.16], [0.53, -0.04, 1.01]]}, {"site": "S1", "mean": 3.57, "tensor": [[4.01, -0.22, -1.37], [-0.63, 4.29, 2.39], [0.41, -0.37, 2.41]]}, {"site": "S2", "mean": 3.49, "tensor": [[3.81, 0.34, 1.59], [0.34, 4.38, 2.31], [-0.32, -0.44, 2.3]]}, {"site": "O1", "mean": -1.32, "tensor": [[-0.55, 0.2, 0.16], [-0.17, -2.76, -1.18], [-0.08, -0.18, -0.64]]}, {"site": "O2", "mean": -1.31, "tensor": [[-2.49, -0.54, 0.57], [-1.15, -0.9, 0.41], [-0.16, -0.09, -0.53]]}, {"site": "O3", "mean": -1.48, "tensor": [[-1.17, -0.46, 0.58], [-0.2, -2.09, 0.4], [0.1, 0.67, -1.18]]}, {"site": "O4", "mean": -1.28, "tensor": [[-2.31, -0.59, -0.66], [-1.07, -0.92, -0.48], [0.01, 0.07, -0.62]]}, {"site": "O5", "mean": -1.35, "tensor": [[-1.9, -0.28, 0.34], [-0.13, -1.04, -0.33], [0.65, 0.23, -1.1]]}, {"site": "O6", "mean": -1.48, "tensor": [[-1.13, -0.38, -0.57], [-0.19, -2.12, -0.4], [-0.13, -0.76, -1.19]]}, {"site": "O7", "mean": -1.3, "tensor": [[-0.52, -0.23, -0.17], [0.29, -2.8, -0.97], [0.08, -0.04, -0.57]]}, {"site": "O8", "mean": -1.4, "tensor": [[-1.88, 0.28, -0.42], [0.19, -1.01, -0.31], [-0.7, 0.22, -1.29]]}], "infrared_active_frequencies_cm-1": [28, 34, 46, 66, 71, 71, 74, 83, 90, 103, 105, 110, 124, 139, 144, 147, 155, 157, 167, 168, 182, 185, 193, 197, 234, 238, 256, 258, 278, 280, 286, 287, 322, 325, 336, 340, 419, 419, 429, 430, 556, 556, 565, 568, 576, 577, 585, 587, 601, 607, 612, 615, 701, 705, 710, 717, 863, 865, 879, 889, 901, 901, 912, 914, 1147, 1147, 1159, 1160, 1310, 1314, 1324, 1374], "permittivity_that_each_adds": [0.0, 0.0, 0.0, 0.03, 0.0, 0.0, 0.0, 0.01, 0.03, 0.01, 0.0, 0.22, 0.29, 0.11, 0.16, 0.02, 0.17, 0.16, 0.0, 0.05, 0.0, 0.0, 0.09, 0.01, 0.0, 0.0, 0.0, 0.0, 0.01, 0.0, 0.03, 0.05, 0.13, 0.3, 0.0, 0.0, 0.0, 0.0, 0.0, 0.0, 0.0, 0.04, 0.0, 0.0, 0.01, 0.05, 0.0, 0.0, 0.0, 0.0, 0.0, 0.0, 0.01, 0.01, 0.01, 0.0, 0.09, 0.26, 0.01, 0.01, 0.01, 0.01, 0.0, 0.05, 0.01, 0.02, 0.01, 0.04, 0.02, 0.01, 0.03, 0.0], "other_optical_frequencies_cm-1": [43, 52, 65, 69, 74, 102, 104, 111, 115, 119, 126, 138, 149, 150, 156, 178, 187, 198, 201, 258, 260, 270, 275, 301, 305, 315, 316, 385, 385, 429, 429, 540, 545, 556, 556, 559, 560, 561, 563, 577, 577, 579, 580, 659, 662, 673, 674, 914, 918, 926, 926, 940, 946, 992, 1015, 1164, 1167, 1194, 1215, 1297, 1299, 1315, 1330], "highest_polar_longitudinal_frequency_cm-1": 1374}, "structure": {"cell": {"a": 9.8, "b": 15.754, "c": 10.566, "beta": 115.29}, "sites": [["Sr", "4e", 0, 0.371, 0.25], ["Au", "4a", 0, 0, 0], ["Au", "4c", 0.25, 0.25, 0], ["S", "8f", 0.0672, 0.1948, 0.5337], ["S", "8f", 0.2056, 0.4436, 1.005], ["O", "8f", 0.0068, 0.1186, 0.4348], ["O", "8f", 0.0365, 0.2116, 0.8944], ["O", "8f", 0.0584, 0.2643, 0.4418], ["O", "8f", 0.1267, 0.0386, 0.9037], ["O", "8f", 0.1404, 0.428, 0.1013], ["O", "8f", 0.1439, 0.4886, 0.4053], ["O", "8f", 0.1928, 0.3653, 0.9143], ["O", "8f", 0.2119, 0.1768, 0.6465]], "relaxed_in": "r²SCAN", "starting_structure": "a calculated one from the Materials Project"}, "ground_state": {"method": "r²SCAN", "program": "dft", "energy_above_hull_meV_per_atom": 0, "magnetic_order": "none"}, "notes_on_the_results": {"notes": ["Of the 2.64 that the ions add to the mean permittivity, 0.30 comes from the vibration at 325 cm⁻¹ (kinetic energy 61% O, 19% S and 18% Au), 0.29 from that at 124 cm⁻¹ (43% Sr, 34% O, 12% Au and 12% S) and 0.26 from that at 865 cm⁻¹ (68% O and 32% S). The lowest vibration that adds 0.1 or more is at 110 cm⁻¹ (43% Sr, 35% O and 12% Au), and adds 0.22. The polar vibrations' mean frequency, weighted by what each adds and taken over inverse squares, is 184 cm⁻¹. That leaves out those under 110 cm⁻¹, which together add only 0.10.", "The lowest optical vibration's kinetic energy is 49% Au, 35% O and 16% S, and the highest one's 56% O and 44% S.", "The structure's symmetry forbids piezoelectricity."]}, "run_times": {"this_property": ["r²SCAN DFPT Γ-point phonons, permittivity and Born charges with their ground state (46 atoms, 3×3×3 k-mesh, further k-points of its own for the field's response): 11 min on 16 vCPUs (Intel Xeon)."]}}